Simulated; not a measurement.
{"material": "SrHf₀.₂₅Sn₀.₇₅O₃/La₀.₅Y₀.₅ScO₃ on NdScO₃(001)", "family": "junctions of perovskite oxides", "design": {"substrate": "NdScO3", "face": "001", "first": "SrHf0.25Sn0.75O3", "second": "La0.5Y0.5ScO3"}, "junction": "SrHf₀.₂₅Sn₀.₇₅O₃/La₀.₅Y₀.₅ScO₃ on NdScO₃(001)", "structure": "perovskite", "substrate": "NdScO₃", "face": "(001)", "method": {"program": "dft", "version": "0.2.0 for most permittivities and relaxations of superlattices", "settings": "PAW at 520 eV. Each layer is relaxed in r²SCAN as a strained bulk crystal. Its band edges are those of a dielectric-dependent hybrid, which is PBE0 with its share of exact exchange set once to the inverse of the layer's electronic permittivity in r²SCAN. r²SCAN adds the shifts from a finer k-mesh and from spin–orbit coupling. The potentials at the atoms of an r²SCAN superlattice line up the two layers, whose middles are held while the interfaces relax, and the barriers are the mean of its two interfaces'."}, "check_against_measurements": {"summary": "The barrier for holes was compared with five measured junctions (Schafranek et al., 2011; Treske et al., 2015; Baniecki et al., 2017; Kim et al., 2019; Hoffmann et al., 2026), which are too few for a verdict. Two of the five are photoemission values that their authors think 0.3 and 0.4 eV too small, and two more junctions were left out since laboratories disagree. Its mean error was 0.58 eV in a value, more than the measured values' mean size of 0.34 eV, and 0.43 eV in a change between two junctions, which beats predicting no change (0.73 eV) only through one of the five. Two barriers calculated as 1.1 eV were measured as 0.16 and 0.30 eV, and one calculated as −0.54 eV as 0.15 eV. HSE06, which hadn't been chosen beforehand, did better on the same five, with 0.37 eV in a value and 0.16 eV in a change. The barrier for electrons did worse than predicting no change, with a mean error of 1.2 eV on six junctions, whose values were derived from valence offsets and gaps, or from tunnelling fits that their authors call underestimates (Kim et al., 2017 and 2019; Cho et al., 2021). Alloys and the gaps are unchecked.", "properties": {"barrier for holes": {"bar": "missed, with too few cases, an error in a change of 0.43 eV, against a bar of 0.35 and 0.73 for predicting no change, and an error in a value of 0.58 eV, against a bar of 0.17", "least_change_taken_as_resolved": "0.75 eV"}}, "failed": {"barrier for electrons": "an error in a change of 0.83 eV, against a bar of 0.13 and 0.27 for predicting no change"}}, "warnings": "An alloy is one small ordered cell, the interfaces are undoped, and the atoms don't vibrate. Whether a layer could be grown, or would relax its strain, separate or take another structure, is untested. Each bulk layer keeps a centre of inversion, so a ferroelectric is calculated unpolarised. The superlattice's free planes can polarise. In five junctions with a titanate, barring their moves in the plane changed the r²SCAN line-up by up to 0.05 eV. Relaxed in the DFT code's r²SCAN, eleven alloys' lattice constants lay from 0.1% below to 0.8% above the interpolated ones, so an alloy's strains can be out by that much. Two B cations in equal amounts are in rock-salt order, whose gap may be far from a random alloy's. The layers share an AO plane at one interface and a BO₂ plane at the other, and the barriers are the mean of the two. Those planes leave no charge even where the cations' valences differ, so any electron gas is left out.", "definitions": "The barrier for electrons is the second layer's conduction edge less the first's, and that for holes is the first's valence edge less the second's. Of the four methods, the last is the result, and the only one that the check against measurements speaks of. The substrate only sets the lattice in the plane. Strain is positive under tension, against a lattice that in an alloy is interpolated linearly between calculated ones.", "barriers_from_the_first_layer_into_the_second_eV": {"r²SCAN": {"electrons": 1.215, "holes": -0.356}, "HSE06": {"electrons": 1.632, "holes": -0.455}, "dielectric-dependent hybrid": {"electrons": 1.518, "holes": -0.656}, "that hybrid with spin–orbit coupling": {"electrons": 1.519, "holes": -0.673}}, "calculated_alignment": "staggered (type II)", "layers": [{"material": "SrHf₀.₂₅Sn₀.₇₅O₃", "is_an_ordered_model_of_an_alloy": true, "strains_along_the_cell_vectors_in_the_plane_percent": [-0.94, -0.94], "principal_strains_in_the_plane_percent": [-0.94, -0.94], "strain_along_the_growth_percent": 0.67, "mean_bonds_A": {"Hf–O": 2.065, "Sn–O": 2.054}, "mean_B_O_B_angles_degrees": {"in the plane": 157.7, "across the plane": 160.0}, "electronic_permittivity_r2scan": 3.93, "share_of_exact_exchange": 0.254, "orbitals_of_the_edges_r2scan": {"valence": {"O 2p": 0.992}, "conduction": {"O 2s": 0.242, "O 2p": 0.188, "Hf 6s": 0.029, "Sn 5s": 0.408, "Sr 4s": 0.009, "Sr 5s": 0.116}}, "gap_eV": {"r²SCAN": 3.669, "HSE06": 4.635, "dielectric-dependent hybrid": 5.415, "that hybrid with spin–orbit coupling": 5.42}, "structure_before_relaxing_A": {"symbols": ["O", "O", "O", "O", "O", "O", "O", "O", "O", "O", "O", "O", "Hf", "Sn", "Sn", "Sn", "Sr", "Sr", "Sr", "Sr"], "cell": [[5.683, 0.0, 0.0], [0.0, 5.683, 0.0], [0.0, 0.0, 8.160172]], "positions": [[1.278675, 1.562825, -0.203988], [4.120175, 1.278675, 0.203988], [1.562825, 4.404325, -0.203988], [4.404325, 4.120175, 0.203988], [0.284173, 0.0, 2.040043], [2.557327, 2.8415, 2.040043], [1.278675, 1.562825, 4.284074], [4.120175, 1.278675, 3.876098], [1.562825, 4.404325, 4.284074], [4.404325, 4.120175, 3.876098], [-0.284173, 0.0, 6.120129], [3.125673, 2.8415, 6.120129], [0.0, 0.0, 0.0], [2.8415, 2.8415, 0.0], [0.0, 0.0, 4.080086], [2.8415, 2.8415, 4.080086], [2.8415, 0.0, 2.040043], [0.0, 2.8415, 2.040043], [2.8415, 0.0, 6.120129], [0.0, 2.8415, 6.120129]]}, "structure_after_relaxing_A": {"symbols": ["O", "O", "O", "O", "O", "O", "O", "O", "O", "O", "O", "O", "Hf", "Sn", "Sn", "Sn", "Sr", "Sr", "Sr", "Sr"], "cell": [[5.683, 0.0, 0.0], [0.0, 5.683, 0.0], [-0.002335, 0.022051, 8.168457]], "positions": [[1.219156, 1.655586, 7.910844], [4.046748, 1.219633, 0.258372], [1.633917, 4.485418, 7.910085], [4.461509, 4.049466, 0.257613], [0.338464, 0.065528, 2.052701], [2.472653, 2.921299, 2.050278], [1.216359, 1.635226, 4.361883], [4.055845, 1.228949, 3.800187], [1.62482, 4.476102, 4.36827], [4.464307, 4.069826, 3.806574], [5.342201, -0.043477, 6.115756], [3.208012, 2.783752, 6.118179], [-0.0, 0.0, 0.0], [2.8415, 2.8415, -0.0], [-0.001167, 0.011026, 4.084228], [2.840333, 2.852526, 4.084228], [2.863082, -0.143262, 2.051547], [-0.034536, 2.705322, 2.054144], [2.817583, 0.165313, 6.11691], [0.032201, 2.999729, 6.114313]]}}, {"material": "La₀.₅Y₀.₅ScO₃", "is_an_ordered_model_of_an_alloy": true, "strains_along_the_cell_vectors_in_the_plane_percent": [0.53, 0.53], "principal_strains_in_the_plane_percent": [0.53, 0.53], "strain_along_the_growth_percent": -0.18, "mean_bonds_A": {"Sc–O": 2.109}, "mean_B_O_B_angles_degrees": {"in the plane": 145.2, "across the plane": 141.6}, "electronic_permittivity_r2scan": 4.5, "share_of_exact_exchange": 0.222, "orbitals_of_the_edges_r2scan": {"valence": {"O 2p": 0.982, "La 5d": 0.007}, "conduction": {"O 2p": 0.037, "Sc 3d": 0.688, "La 5d": 0.096, "La 4f": 0.154, "Y 4d": 0.024}}, "gap_eV": {"r²SCAN": 4.529, "HSE06": 5.812, "dielectric-dependent hybrid": 6.278, "that hybrid with spin–orbit coupling": 6.266}, "structure_before_relaxing_A": {"symbols": ["O", "O", "O", "O", "O", "O", "O", "O", "O", "O", "O", "O", "Sc", "Sc", "Sc", "Sc", "La", "Y", "La", "Y"], "cell": [[5.683, 0.0, 0.0], [0.0, 5.683, 0.0], [0.0, 0.0, 7.96965]], "positions": [[1.278675, 1.562825, -0.19923], [4.120175, 1.278675, 0.19923], [1.562825, 4.404325, -0.19923], [4.404325, 4.120175, 0.19923], [0.284166, 0.0, 1.992413], [2.557334, 2.8415, 1.992413], [1.278675, 1.562825, 4.184055], [4.120175, 1.278675, 3.785595], [1.562825, 4.404325, 4.184055], [4.404325, 4.120175, 3.785595], [-0.284166, 0.0, 5.977238], [3.125666, 2.8415, 5.977238], [0.0, 0.0, 0.0], [2.8415, 2.8415, 0.0], [0.0, 0.0, 3.984825], [2.8415, 2.8415, 3.984825], [2.8415, 0.0, 1.992413], [0.0, 2.8415, 1.992413], [2.8415, 0.0, 5.977238], [0.0, 2.8415, 5.977238]]}, "structure_after_relaxing_A": {"symbols": ["O", "O", "O", "O", "O", "O", "O", "O", "O", "O", "O", "O", "Sc", "Sc", "Sc", "Sc", "La", "Y", "La", "Y"], "cell": [[5.683, 0.0, 0.0], [0.0, 5.683, 0.0], [0.0, 0.0, 7.981008]], "positions": [[1.110238, 1.741041, 7.467069], [3.986838, 1.143442, 0.429644], [1.696162, 4.539558, 7.551364], [4.572762, 3.941959, 0.513939], [0.565546, 0.328101, 1.995252], [2.125391, 3.009013, 1.995252], [1.110238, 1.741041, 4.504443], [3.986838, 1.143442, 3.56086], [1.696162, 4.539558, 4.420148], [4.572762, 3.941959, 3.476565], [5.117454, -0.328101, 5.985756], [3.557609, 2.673987, 5.985756], [0.0, -0.0, -0.0], [2.8415, 2.8415, -0.0], [0.0, -0.0, 3.990504], [2.8415, 2.8415, 3.990504], [2.889381, -0.264619, 1.995252], [-0.083424, 2.553078, 1.995252], [2.793619, 0.264619, 5.985756], [0.083424, 3.129922, 5.985756]]}}], "superlattice": {"thicknesses_A": {"La₀.₅Y₀.₅ScO₃": 21.9, "SrHf₀.₂₅Sn₀.₇₅O₃": 26.5}, "atoms_held": [1, 3, 6, 8, 11, 14, 17, 20, 23, 26, 29, 31, 34, 36, 39, 42, 45, 48, 51, 53, 56, 59, 63, 66, 70, 73, 76, 79, 82, 85, 89, 92, 95, 98, 102, 105, 108, 111, 115, 118], "structure_before_relaxing_A": {"symbols": ["O", "O", "O", "O", "O", "O", "O", "O", "O", "O", "O", "O", "O", "O", "O", "O", "O", "O", "O", "O", "O", "O", "O", "O", "O", "O", "O", "O", "O", "O", "O", "O", "O", "Sc", "Sc", "Sc", "Sc", "Sc", "Sc", "Sc", "Sc", "Sc", "Sc", "Sc", "La", "La", "La", "Y", "Y", "Y", "La", "La", "Y", "Y", "Y", "O", "O", "O", "O", "O", "O", "O", "O", "O", "O", "O", "O", "O", "O", "O", "O", "O", "O", "O", "O", "O", "O", "O", "O", "O", "O", "O", "O", "O", "O", "O", "O", "O", "O", "O", "O", "O", "O", "O", "Hf", "Hf", "Hf", "Sn", "Sn", "Sn", "Sn", "Sn", "Sn", "Sn", "Sn", "Sn", "Sn", "Sr", "Sr", "Sr", "Sr", "Sr", "Sr", "Sr", "Sr", "Sr", "Sr", "Sr", "Sr", "Sr"], "cell": [[5.683, 0.0, 0.0], [0.0, 5.683, 0.0], [-0.007589, 0.071666, 48.495257]], "positions": [[1.102649, 1.812707, 47.981318], [1.110238, 1.741041, 7.467069], [1.110238, 1.741041, 15.448077], [3.986838, 1.143442, 8.410652], [3.986838, 1.143442, 16.39166], [1.688573, 4.611224, 48.065613], [1.696162, 4.539558, 7.551364], [1.696162, 4.539558, 15.532372], [4.572762, 3.941959, 8.494947], [4.572762, 3.941959, 16.475955], [0.565546, 0.328101, 1.995252], [0.565546, 0.328101, 9.97626], [0.565546, 0.328101, 17.957268], [2.125391, 3.009013, 1.995252], [2.125391, 3.009013, 9.97626], [2.125391, 3.009013, 17.957268], [1.110238, 1.741041, 4.504443], [1.110238, 1.741041, 12.485451], [1.110238, 1.741041, 20.466459], [3.986838, 1.143442, 3.56086], [3.986838, 1.143442, 11.541868], [3.986838, 1.143442, 19.522876], [1.696162, 4.539558, 4.420148], [1.696162, 4.539558, 12.401156], [1.696162, 4.539558, 20.382164], [4.572762, 3.941959, 3.476565], [4.572762, 3.941959, 11.457573], [4.572762, 3.941959, 19.438581], [5.117454, 5.354899, 5.985756], [5.117454, 5.354899, 13.966764], [3.557609, 2.673987, 5.985756], [3.557609, 2.673987, 13.966764], [3.557609, 2.673987, 21.947772], [0.0, -0.0, 0.0], [0.0, 5.683, 7.981008], [0.0, 5.683, 15.962016], [2.8415, 2.8415, 7.981008], [2.8415, 2.8415, 15.962016], [0.0, 5.683, 3.990504], [0.0, 5.683, 11.971512], [0.0, 5.683, 19.95252], [2.8415, 2.8415, 3.990504], [2.8415, 2.8415, 11.971512], [2.8415, 2.8415, 19.95252], [2.889381, 5.418381, 1.995252], [2.889381, 5.418381, 9.97626], [2.889381, 5.418381, 17.957268], [5.599576, 2.553078, 1.995252], [5.599576, 2.553078, 9.97626], [5.599576, 2.553078, 17.957268], [2.793619, 0.264619, 5.985756], [2.793619, 0.264619, 13.966764], [0.083424, 3.129922, 5.985756], [0.083424, 3.129922, 13.966764], [0.083424, 3.129922, 21.947772], [1.220907, 1.639048, 23.732273], [1.218572, 1.661099, 31.90073], [1.216237, 1.68315, 40.069187], [4.046164, 1.225146, 24.248258], [4.043829, 1.247197, 32.416715], [4.041494, 1.269248, 40.585172], [4.046748, 1.219633, 0.258372], [1.635668, 4.46888, 23.731514], [1.633333, 4.490931, 31.899971], [1.630998, 4.512982, 40.068428], [4.460925, 4.054979, 24.247499], [4.45859, 4.07703, 32.415956], [4.456255, 4.099081, 40.584413], [4.461509, 4.049466, 0.257613], [0.33788, 0.071041, 26.042587], [0.335545, 0.093092, 34.211044], [0.33321, 0.115143, 42.379501], [2.472069, 2.926812, 26.040164], [2.469734, 2.948863, 34.208621], [2.467399, 2.970914, 42.377078], [1.215775, 1.640739, 28.351769], [1.21344, 1.66279, 36.520226], [1.211105, 1.684841, 44.688683], [4.055261, 1.234462, 27.790073], [4.052926, 1.256513, 35.95853], [4.050591, 1.278564, 44.126987], [1.624236, 4.481615, 28.358156], [1.621901, 4.503666, 36.526613], [1.619566, 4.525717, 44.69507], [4.463723, 4.075339, 27.79646], [4.461388, 4.09739, 35.964917], [4.459053, 4.119441, 44.133374], [5.343952, 5.622985, 21.937185], [5.341617, 5.645036, 30.105642], [5.339282, 5.667087, 38.274099], [5.336947, 5.689138, 46.442556], [3.207428, 2.789265, 30.108065], [3.205093, 2.811316, 38.276522], [3.202758, 2.833367, 46.444979], [-0.000584, 5.688513, 23.989886], [-0.002919, 5.710564, 32.158343], [-0.005254, 5.732615, 40.3268], [2.840916, 2.847013, 23.989886], [2.838581, 2.869064, 32.158343], [2.836246, 2.891115, 40.3268], [2.8415, 2.8415, 0.0], [-0.001751, 5.699539, 28.074114], [-0.004086, 5.72159, 36.242571], [-0.006421, 5.743641, 44.411028], [2.839749, 2.858039, 28.074114], [2.837414, 2.88009, 36.242571], [2.835079, 2.902141, 44.411028], [2.862498, 5.545251, 26.041433], [2.860163, 5.567302, 34.20989], [2.857828, 5.589353, 42.378347], [5.64788, 2.710835, 26.04403], [5.645545, 2.732886, 34.212487], [5.64321, 2.754937, 42.380944], [2.819334, 0.148775, 21.938339], [2.816999, 0.170826, 30.106796], [2.814664, 0.192877, 38.275253], [2.812329, 0.214928, 46.44371], [0.031617, 3.005242, 30.104199], [0.029282, 3.027293, 38.272656], [0.026947, 3.049344, 46.441113]]}, "structure_after_relaxing_A": {"symbols": ["O", "O", "O", "O", "O", "O", "O", "O", "O", "O", "O", "O", "O", "O", "O", "O", "O", "O", "O", "O", "O", "O", "O", "O", "O", "O", "O", "O", "O", "O", "O", "O", "O", "Sc", "Sc", "Sc", "Sc", "Sc", "Sc", "Sc", "Sc", "Sc", "Sc", "Sc", "La", "La", "La", "Y", "Y", "Y", "La", "La", "Y", "Y", "Y", "O", "O", "O", "O", "O", "O", "O", "O", "O", "O", "O", "O", "O", "O", "O", "O", "O", "O", "O", "O", "O", "O", "O", "O", "O", "O", "O", "O", "O", "O", "O", "O", "O", "O", "O", "O", "O", "O", "O", "Hf", "Hf", "Hf", "Sn", "Sn", "Sn", "Sn", "Sn", "Sn", "Sn", "Sn", "Sn", "Sn", "Sr", "Sr", "Sr", "Sr", "Sr", "Sr", "Sr", "Sr", "Sr", "Sr", "Sr", "Sr", "Sr"], "cell": [[5.683, 0.0, 0.0], [0.0, 5.683, 0.0], [-0.007589, 0.071666, 48.495257]], "positions": [[1.150584, 1.798291, 48.2087], [1.110238, 1.741041, 7.467069], [1.111734, 1.735564, 15.439], [3.986838, 1.143442, 8.410652], [3.977199, 1.138365, 16.394901], [1.743689, 4.646361, 48.227162], [1.696162, 4.539558, 7.551364], [1.689785, 4.536642, 15.531484], [4.572762, 3.941959, 8.494947], [4.562531, 3.947051, 16.51381], [0.524289, 0.300319, 2.008751], [0.565546, 0.328101, 9.97626], [0.564929, 0.33231, 17.962184], [2.166725, 2.985977, 1.997883], [2.125391, 3.009013, 9.97626], [2.121711, 3.007989, 17.962996], [1.115574, 1.74502, 4.492715], [1.110238, 1.741041, 12.485451], [1.066136, 1.764496, 20.438145], [3.98271, 1.14273, 3.56699], [3.986838, 1.143442, 11.541868], [3.99606, 1.177123, 19.510806], [1.708988, 4.54661, 4.401537], [1.696162, 4.539558, 12.401156], [1.616729, 4.483848, 20.376399], [4.581885, 3.933982, 3.459877], [4.572762, 3.941959, 11.457573], [4.557529, 3.947589, 19.523259], [5.116876, 5.348461, 5.984974], [5.117454, 5.354899, 13.966764], [3.563384, 2.675448, 5.986198], [3.557609, 2.673987, 13.966764], [3.510143, 2.754295, 21.996024], [0.041027, 0.004646, -0.040934], [-0.0, 5.683, 7.981008], [-0.002271, 5.687612, 15.968957], [2.8415, 2.8415, 7.981008], [2.834559, 2.841409, 15.971774], [-0.00882, 5.674448, 3.98953], [-0.0, 5.683, 11.971512], [0.006132, 5.705881, 19.957234], [2.865742, 2.852029, 4.002614], [2.8415, 2.8415, 11.971512], [2.799567, 2.836161, 19.963354], [2.861524, 5.462352, 1.982184], [2.889381, 5.418381, 9.97626], [2.886885, 5.423873, 17.975117], [5.603678, 2.527429, 1.969601], [5.599576, 2.553078, 9.97626], [5.582091, 2.559805, 18.005153], [2.791206, 0.265925, 5.983265], [2.793619, 0.264619, 13.966764], [0.090738, 3.125035, 5.98465], [0.083424, 3.129922, 13.966764], [0.071301, 3.176075, 21.840923], [1.12469, 1.735333, 23.522434], [1.218572, 1.661099, 31.90073], [1.214042, 1.684825, 40.065814], [3.987232, 1.202013, 24.304085], [4.043829, 1.247197, 32.416715], [4.038901, 1.272116, 40.582004], [4.054366, 1.266125, 0.443545], [1.57603, 4.441987, 23.611697], [1.633333, 4.490931, 31.899971], [1.628806, 4.516189, 40.066263], [4.441625, 4.079568, 24.355315], [4.45859, 4.07703, 32.415956], [4.453478, 4.102088, 40.58215], [4.508674, 3.985604, 0.469423], [0.382602, 0.113574, 26.02166], [0.335545, 0.093092, 34.211044], [0.330172, 0.124616, 42.384948], [2.425418, 2.919721, 26.012039], [2.469734, 2.948863, 34.208621], [2.455022, 2.975966, 42.373229], [1.222004, 1.636737, 28.36814], [1.21344, 1.66279, 36.520226], [1.214643, 1.692169, 44.698169], [4.063758, 1.246186, 27.777132], [4.052926, 1.256513, 35.95853], [4.048096, 1.299241, 44.109181], [1.619504, 4.477512, 28.349402], [1.621901, 4.503666, 36.526613], [1.612437, 4.52903, 44.694973], [4.450192, 4.090826, 27.773336], [4.461388, 4.09739, 35.964917], [4.442508, 4.135632, 44.10555], [5.209327, 5.413827, 21.992363], [5.341622, 5.64197, 30.097199], [5.339282, 5.667087, 38.274099], [5.292152, 5.669312, 46.43589], [3.208394, 2.794704, 30.099999], [3.205093, 2.811316, 38.276522], [3.235869, 2.833475, 46.456459], [-0.048479, 5.714497, 23.968289], [-0.002919, 5.710564, 32.158343], [-0.007058, 5.735141, 40.331161], [2.849618, 2.861394, 23.956914], [2.838581, 2.869064, 32.158343], [2.832816, 2.893639, 40.327441], [2.813631, 2.85485, -0.01117], [0.00394, 5.704912, 28.060969], [-0.004086, 5.72159, 36.242571], [-0.020233, 5.754057, 44.422341], [2.832382, 2.854979, 28.060913], [2.837414, 2.88009, 36.242571], [2.83325, 2.915005, 44.405697], [2.873723, 5.519707, 26.068324], [2.860163, 5.567302, 34.20989], [2.852887, 5.595292, 42.374674], [5.631954, 2.712863, 26.045334], [5.645545, 2.732886, 34.212487], [5.637952, 2.758679, 42.379659], [2.790427, 0.23285, 21.932422], [2.815985, 0.169627, 30.107734], [2.814664, 0.192877, 38.275253], [2.797938, 0.251233, 46.404102], [0.03003, 3.007436, 30.107027], [0.029282, 3.027293, 38.272656], [0.030915, 3.084624, 46.430802]]}}, "run_times": ["r²SCAN relaxation of a strained layer in the DFT code, 4 runs (20 atoms): 56 to 136 s each on 16 vCPUs (Intel Xeon).", "r²SCAN bands and permittivity of a strained layer in the DFT code, 2 runs (20 atoms): 136 to 220 s each on 16 vCPUs (AMD EPYC, Intel Xeon).", "r²SCAN, HSE06, dielectric-dependent hybrid and spin–orbit levels of a strained layer in the DFT code, 2 runs (20 atoms): 154 to 308 s each on 16 vCPUs (Intel Xeon).", "r²SCAN relaxation of the superlattice (120 atoms): 331 s on 16 vCPUs (Intel Xeon)."]}